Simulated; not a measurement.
{"formula": "Ba2Rh5Ga4", "space_group": "Fmmm", "property": "relaxed structure and formation energy", "method": {"name": "r²SCAN", "program": "dft", "known_error": "On alloys and other crystals with few anions or none in our tests, it missed measured formation enthalpies by 0.05 eV per atom and volumes by 1.5% on average. Its competing phases and elements may have used any of our builds. Put on one zero, their energies agreed within 0.13 meV per atom in nine of ten, but about one magnetic run in fifty ended in another state."}, "notes": ["A learned potential took the relaxation's first steps, and DFT finished it. No distortion of lower symmetry was looked for, except any that an order of spins or orbitals brings, so the crystal may be unstable against one.", "The hull is built from a list of measured and predicted phases of these elements, in the same method. Most of those were relaxed by a learned potential and then loosely by DFT, which in a few left the potential's cell as it was.", "In our tests the cohesive energies of 22 transition metals missed by 0.4 eV per atom on average, and a compound carries its elements' errors in proportion.", "The states at the Fermi level are averaged over about 0.1 eV.", "A label such as Rh1 counts that element's sites, in the structure's order.", "The formation energy is relative to bcc Ba, fcc Rh and α-Ga.", "Our list of phases has no other structure of this formula, so none was compared."], "values": {"formation_energy_eV_per_atom": -0.67, "energy_above_hull_meV_per_atom": 32, "cohesive_energy_eV_per_atom": 4.55, "band_gap_eV": 0.0, "states_at_fermi_level_per_eV_per_atom": 0.45, "unenhanced_sommerfeld_coefficient_mJ_per_K2_per_mol_of_atoms": 1.06, "density_g_per_cm3": 8.14, "volume_Å3_per_atom": 19.81, "magnetic_order": "none", "dimensions_of_bonding": 3, "is_polar": false, "nearest_neighbours_Å": {"Rh–Ga": 2.45, "Ba–Rh": 3.43}, "neighbours": {"Ba": "10 Rh (4 at 3.43, 4 at 3.51 and 2 at 3.52 Å), 8 Ga (4 at 3.43, 2 at 3.51 and 2 at 3.76 Å) and 1 Ba at 3.67 Å", "Rh1": "4 Ga at 2.46 Å, 4 Rh at 2.99 Å and 4 Ba at 3.52 Å [distorted icosahedron]", "Rh2": "4 Ga at 2.52 Å, 4 Rh (2 at 2.99 and 2 at 3.00 Å) and 4 Ba at 3.51 Å [2 more Rh at 3.51 Å]", "Rh3": "4 Ga at 2.45 Å, 2 Rh at 3.00 Å and 4 Ba at 3.43 Å", "Ga": "5 Rh (2 at 2.45, 1 at 2.46 and 2 at 2.52 Å), 4 Ga (1 at 3.34, 2 at 3.52 and 1 at 3.61 Å) and 4 Ba (2 at 3.43, 1 at 3.51 and 1 at 3.76 Å)"}, "lowest_mixture_of_other_formulas": [{"formula": "BaRh3Ga2", "space_group": "P6/mmm", "share_of_atoms": 0.545, "formation_energy_eV_per_atom": -0.664, "structure_is_from": "Alexandria"}, {"formula": "BaRh2Ga2", "space_group": "Fddd", "share_of_atoms": 0.455, "formation_energy_eV_per_atom": -0.747, "structure_is_by_analogy": true}], "energy_above_that_mixture_meV_per_atom": 32}, "structure": {"cell": {"a": 6, "b": 10.36, "c": 14.025}, "sites": [["Ba", "8i", 0, 0, 0.3691], ["Rh", "4a", 0, 0, 0], ["Rh", "8e", 0.25, 0.25, 0], ["Rh", "8f", 0.25, 0.25, 0.25], ["Ga", "16m", 0, 0.1611, 0.1288]], "relaxed_in": "r²SCAN", "before_relaxation": {"source": "a calculated one from the Alexandria database", "space_group": "Fmmm", "cell": {"a": 6.037, "b": 10.418, "c": 14.28}, "sites": [["Ba", "8i", 0, 0, 0.369], ["Rh", "4a", 0, 0, 0], ["Rh", "8e", 0.25, 0.25, 0], ["Rh", "8f", 0.25, 0.25, 0.25], ["Ga", "16m", 0, 0.1621, 0.1284]]}}, "notes_on_the_results": {"notes": ["No lower state came from starting with parallel or opposed spins."]}, "run_times": {"relaxation_and_ground_state": ["The learned potential PET-MAD, first guess at the structure, which DFT may not use (11 atoms): 15 s on 4 vCPUs (AMD EPYC).", "r²SCAN single point, 8 runs (11 atoms): from 12 s (189 k-points, light settings) to 26 s (384 k-points) on 4 vCPUs (AMD EPYC), summing to 2.4 min.", "r²SCAN single point, 5 runs (spin-polarised, light settings): from 11 s (11 atoms, 189 k-points) to 64 s (22 atoms, 96 k-points) on 16 vCPUs (AMD EPYC), summing to 2.3 min.", "r²SCAN relaxation (11 atoms, 192 k-points, 5 steps): 12 s on 16 vCPUs (AMD EPYC).", "r²SCAN single point with band energies (11 atoms, 245 k-points, bands at 198 k-points): 18 s on 16 vCPUs (AMD EPYC).", "Together these used 55 vCPU-minutes."]}}